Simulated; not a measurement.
{"material": "amorphous Y₀.₈Ga₀.₂O₁.₅ on GaN", "family": "amorphous insulators on GaN and silicon carbide", "design": {"channel": "GaN", "host": "Y", "guest": "Ga", "share": 0.2, "nitrogen": 0}, "what": "one periodic stack of amorphous Y₀.₈Ga₀.₂O₁.₅ and GaN(0001), with two interfaces", "formula": "Ga129Y35H18N120O75", "method": "Quenched from the melt with the learned potential PET-MAD, and partly relaxed in r²SCAN with the channel's inner planes held. The barriers use this stack's line-up, HSE06 edges for the channel, and dielectric-dependent PBE0 edges for the vibrating glass. The channel is two mirrored halves, whose backs are capped with hydrogen and face each other across a gap.", "check_against_measurements": {"summary": "Barriers for holes were compared with 18 photoemission values from three groups, mostly of simple oxides on GaN. A change of insulator within one group's values was 0.63 eV off, against 1.03 eV for predicting no change, but among the metal oxides alone it was hardly better than predicting no change. Barriers for electrons failed the same check (1.6 eV off, no better than no change), and oxynitrides, the interface's own dipole and the other properties are unchecked.", "properties": {"barrier for holes": {"bar": "missed, with an error in a change of 0.63 eV, where 0.5 was allowed and predicting no change gives 1.03", "least_change_taken_as_resolved": "0.65 eV"}}, "failed": {"barrier for electrons": "an error in a change of 1.63 eV, against a bar of 0.50 and 1.60 for predicting no change"}}, "known_limit": "Against 12 measured cases on GaN and SiC, ten of this method's conduction edges were within about 0.8 eV, as often high as low. MgO's was about 3 eV too low, and that of an oxide of Al and Ti 1.5 eV too high. So a change in the barrier for electrons between insulators was no better than predicting none.", "caveats": ["By our own rule, a cell is partly crystallised if its cations' strongest Bragg peak is over half a perfect crystal's. Glassy ones have 0.15 to 0.4 of it, and some lie between.", "The hybrid's gaps of these glasses can miss those of real films by about 2 eV either way. Silica's is 9.9 eV against a measured 8.9 (Afanas'ev and Stesmans, 2000), and MgO's barriers on GaN are 2.3 eV for holes and 0.1 for electrons, against a measured 1.2 and 2.8 (Supardan and colleagues, 2019)."], "quench_ps": 13.8, "partly_crystallised": false, "strongest_bragg_peak_of_the_cations": 0.267, "barriers_ev": {"electrons": 1.256, "holes": 1.124}, "r2scan_gap_at_one_k_point_ev": 2.419, "largest_force_left_ev_angstrom": 0.104, "structure_from_learned_potential": {"lattice_angstrom": [[9.567, 5.524, 0.0], [-9.567, 5.524, 0.0], [0.0, 0.0, 46.263]], "sites_fractional": [["Ga", 0.9973, 0.5023, 0.5982], ["Ga", 0.1686, 0.8408, 0.6092], ["Ga", 0.0006, 0.0025, 0.6041], ["Ga", 0.1664, 0.3416, 0.6034], ["Ga", 0.3306, 0.6691, 0.6075], ["Ga", 0.3385, 0.1689, 0.6025], ["Ga", 0.4999, 0.5004, 0.6069], ["Ga", 0.6625, 0.8306, 0.6075], ["Ga", 0.5042, 0.0023, 0.6081], ["Ga", 0.6653, 0.3382, 0.6081], ["Ga", 0.8378, 0.6739, 0.6085], ["Ga", 0.8331, 0.1653, 0.6105], ["N", 0.1645, 0.6717, 0.593], ["N", 0.3363, 0.9987, 0.5926], ["N", 0.1687, 0.1722, 0.5913], ["N", 0.3351, 0.5061, 0.592], ["N", 0.4976, 0.8343, 0.593], ["N", 0.5035, 0.3376, 0.5914], ["N", 0.6688, 0.6674, 0.5932], ["N", 0.8306, 0.0009, 0.5935], ["N", 0.6702, 0.1712, 0.5945], ["N", 0.831, 0.5034, 0.5927], ["N", 0.0044, 0.8373, 0.5924], ["N", 0.9934, 0.3326, 0.5921], ["Ga", 0.169, 0.6698, 0.5499], ["Ga", 0.3339, 0.9987, 0.5505], ["Ga", 0.1668, 0.1669, 0.5495], ["Ga", 0.3348, 0.5016, 0.5502], ["Ga", 0.5001, 0.8339, 0.5509], ["Ga", 0.5012, 0.3347, 0.5499], ["Ga", 0.6672, 0.6671, 0.5511], ["Ga", 0.8321, 0.0, 0.5509], ["Ga", 0.6673, 0.1672, 0.5517], ["Ga", 0.8303, 0.5004, 0.5499], ["Ga", 0.0008, 0.8332, 0.5506], ["Ga", 0.9981, 0.3307, 0.5494], ["N", 0.0, 0.5, 0.5365], ["N", 0.1667, 0.8333, 0.5365], ["N", 0.0, 0.0, 0.5365], ["N", 0.1667, 0.3333, 0.5365], ["N", 0.3333, 0.6667, 0.5365], ["N", 0.3333, 0.1667, 0.5365], ["N", 0.5, 0.5, 0.5365], ["N", 0.6667, 0.8333, 0.5365], ["N", 0.5, 0.0, 0.5365], ["N", 0.6667, 0.3333, 0.5365], ["N", 0.8333, 0.6667, 0.5365], ["N", 0.8333, 0.1667, 0.5365], ["Ga", 0.0, 0.5, 0.4942], ["Ga", 0.1667, 0.8333, 0.4942], ["Ga", 0.0, 0.0, 0.4942], ["Ga", 0.1667, 0.3333, 0.4942], ["Ga", 0.3333, 0.6667, 0.4942], ["Ga", 0.3333, 0.1667, 0.4942], ["Ga", 0.5, 0.5, 0.4942], ["Ga", 0.6667, 0.8333, 0.4942], ["Ga", 0.5, 0.0, 0.4942], ["Ga", 0.6667, 0.3333, 0.4942], ["Ga", 0.8333, 0.6667, 0.4942], ["Ga", 0.8333, 0.1667, 0.4942], ["N", 0.1667, 0.6667, 0.4804], ["N", 0.3333, 1.0, 0.4804], ["N", 0.1667, 0.1667, 0.4804], ["N", 0.3333, 0.5, 0.4804], ["N", 0.5, 0.8333, 0.4804], ["N", 0.5, 0.3333, 0.4804], ["N", 0.6667, 0.6667, 0.4804], ["N", 0.8333, 1.0, 0.4804], ["N", 0.6667, 0.1667, 0.4804], ["N", 0.8333, 0.5, 0.4804], ["N", 0.0, 0.8333, 0.4804], ["N", 1.0, 0.3333, 0.4804], ["Ga", 0.1667, 0.6667, 0.4381], ["Ga", 0.3333, 1.0, 0.4381], ["Ga", 0.1667, 0.1667, 0.4381], ["Ga", 0.3333, 0.5, 0.4381], ["Ga", 0.5, 0.8333, 0.4381], ["Ga", 0.5, 0.3333, 0.4381], ["Ga", 0.6667, 0.6667, 0.4381], ["Ga", 0.8333, 1.0, 0.4381], ["Ga", 0.6667, 0.1667, 0.4381], ["Ga", 0.8333, 0.5, 0.4381], ["Ga", 0.0, 0.8333, 0.4381], ["Ga", 1.0, 0.3333, 0.4381], ["N", 0.0, 0.5, 0.4242], ["N", 0.1667, 0.8333, 0.4242], ["N", 0.0, 0.0, 0.4242], ["N", 0.1667, 0.3333, 0.4242], ["N", 0.3333, 0.6667, 0.4242], ["N", 0.3333, 0.1667, 0.4242], ["N", 0.5, 0.5, 0.4242], ["N", 0.6667, 0.8333, 0.4242], ["N", 0.5, 0.0, 0.4242], ["N", 0.6667, 0.3333, 0.4242], ["N", 0.8333, 0.6667, 0.4242], ["N", 0.8333, 0.1667, 0.4242], ["Ga", 0.0, 0.5, 0.3819], ["Ga", 0.1667, 0.8333, 0.3819], ["Ga", 0.0, 0.0, 0.3819], ["Ga", 0.1667, 0.3333, 0.3819], ["Ga", 0.3333, 0.6667, 0.3819], ["Ga", 0.3333, 0.1667, 0.3819], ["Ga", 0.5, 0.5, 0.3819], ["Ga", 0.6667, 0.8333, 0.3819], ["Ga", 0.5, 0.0, 0.3819], ["Ga", 0.6667, 0.3333, 0.3819], ["Ga", 0.8333, 0.6667, 0.3819], ["Ga", 0.8333, 0.1667, 0.3819], ["N", 0.1667, 0.6667, 0.3681], ["N", 0.3333, 1.0, 0.3681], ["N", 0.1667, 0.1667, 0.3681], ["N", 0.3333, 0.5, 0.3681], ["N", 0.5, 0.8333, 0.3681], ["N", 0.5, 0.3333, 0.3681], ["N", 0.6667, 0.6667, 0.3681], ["N", 0.8333, 1.0, 0.3681], ["N", 0.6667, 0.1667, 0.3681], ["N", 0.8333, 0.5, 0.3681], ["N", 0.0, 0.8333, 0.3681], ["N", 1.0, 0.3333, 0.3681], ["H", 0.3333, 1.0, 0.346], ["H", 0.1667, 0.1667, 0.346], ["H", 0.3333, 0.5, 0.346], ["H", 0.5, 0.8333, 0.346], ["H", 0.6667, 0.6667, 0.346], ["H", 0.6667, 0.1667, 0.346], ["H", 0.8333, 0.5, 0.346], ["H", 0.0, 0.8333, 0.346], ["H", 1.0, 0.3333, 0.346], ["Ga", 0.0008, 0.5036, 0.0018], ["Ga", 0.167, 0.832, 0.0008], ["Ga", 0.9987, 0.0003, 0.0024], ["Ga", 0.1669, 0.3355, 0.9996], ["Ga", 0.3329, 0.6648, 0.0017], ["Ga", 0.332, 0.1685, 0.9998], ["Ga", 0.5035, 0.5084, 0.999], ["Ga", 0.6665, 0.8407, 0.9984], ["Ga", 0.4944, 0.9954, 0.0002], ["Ga", 0.6683, 0.3359, 0.9999], ["Ga", 0.8325, 0.6744, 0.999], ["Ga", 0.8366, 0.1694, 0.0004], ["N", 0.1677, 0.6685, 0.0151], ["N", 0.3323, 0.0021, 0.0139], ["N", 0.1671, 0.1697, 0.0141], ["N", 0.3334, 0.4985, 0.0138], ["N", 0.498, 0.8335, 0.0143], ["N", 0.5007, 0.3365, 0.0126], ["N", 0.6676, 0.6738, 0.0137], ["N", 0.8335, 0.0031, 0.0145], ["N", 0.6649, 0.1653, 0.0122], ["N", 0.8316, 0.5044, 0.0135], ["N", 0.0019, 0.8345, 0.014], ["N", 0.0008, 0.3358, 0.0143], ["Ga", 0.1671, 0.6672, 0.0568], ["Ga", 0.3333, 0.0003, 0.0561], ["Ga", 0.1671, 0.1675, 0.0562], ["Ga", 0.3335, 0.4994, 0.056], ["Ga", 0.5005, 0.8334, 0.0562], ["Ga", 0.5002, 0.3341, 0.0555], ["Ga", 0.6669, 0.6679, 0.0556], ["Ga", 0.8326, 0.9998, 0.0563], ["Ga", 0.6665, 0.1663, 0.0556], ["Ga", 0.8329, 0.501, 0.0559], ["Ga", 0.0001, 0.8328, 0.0562], ["Ga", 0.0004, 0.3334, 0.0563], ["N", 0.0, 0.5, 0.07], ["N", 0.1667, 0.8333, 0.07], ["N", 0.0, 0.0, 0.07], ["N", 0.1667, 0.3333, 0.07], ["N", 0.3333, 0.6667, 0.07], ["N", 0.3333, 0.1667, 0.07], ["N", 0.5, 0.5, 0.07], ["N", 0.6667, 0.8333, 0.07], ["N", 0.5, 0.0, 0.07], ["N", 0.6667, 0.3333, 0.07], ["N", 0.8333, 0.6667, 0.07], ["N", 0.8333, 0.1667, 0.07], ["Ga", 0.0, 0.5, 0.1123], ["Ga", 0.1667, 0.8333, 0.1123], ["Ga", 0.0, 0.0, 0.1123], ["Ga", 0.1667, 0.3333, 0.1123], ["Ga", 0.3333, 0.6667, 0.1123], ["Ga", 0.3333, 0.1667, 0.1123], ["Ga", 0.5, 0.5, 0.1123], ["Ga", 0.6667, 0.8333, 0.1123], ["Ga", 0.5, 0.0, 0.1123], ["Ga", 0.6667, 0.3333, 0.1123], ["Ga", 0.8333, 0.6667, 0.1123], ["Ga", 0.8333, 0.1667, 0.1123], ["N", 0.1667, 0.6667, 0.1261], ["N", 0.3333, 1.0, 0.1261], ["N", 0.1667, 0.1667, 0.1261], ["N", 0.3333, 0.5, 0.1261], ["N", 0.5, 0.8333, 0.1261], ["N", 0.5, 0.3333, 0.1261], ["N", 0.6667, 0.6667, 0.1261], ["N", 0.8333, 1.0, 0.1261], ["N", 0.6667, 0.1667, 0.1261], ["N", 0.8333, 0.5, 0.1261], ["N", 0.0, 0.8333, 0.1261], ["N", 1.0, 0.3333, 0.1261], ["Ga", 0.1667, 0.6667, 0.1684], ["Ga", 0.3333, 1.0, 0.1684], ["Ga", 0.1667, 0.1667, 0.1684], ["Ga", 0.3333, 0.5, 0.1684], ["Ga", 0.5, 0.8333, 0.1684], ["Ga", 0.5, 0.3333, 0.1684], ["Ga", 0.6667, 0.6667, 0.1684], ["Ga", 0.8333, 1.0, 0.1684], ["Ga", 0.6667, 0.1667, 0.1684], ["Ga", 0.8333, 0.5, 0.1684], ["Ga", 0.0, 0.8333, 0.1684], ["Ga", 1.0, 0.3333, 0.1684], ["N", 0.0, 0.5, 0.1823], ["N", 0.1667, 0.8333, 0.1823], ["N", 0.0, 0.0, 0.1823], ["N", 0.1667, 0.3333, 0.1823], ["N", 0.3333, 0.6667, 0.1823], ["N", 0.3333, 0.1667, 0.1823], ["N", 0.5, 0.5, 0.1823], ["N", 0.6667, 0.8333, 0.1823], ["N", 0.5, 0.0, 0.1823], ["N", 0.6667, 0.3333, 0.1823], ["N", 0.8333, 0.6667, 0.1823], ["N", 0.8333, 0.1667, 0.1823], ["Ga", 0.0, 0.5, 0.2246], ["Ga", 0.1667, 0.8333, 0.2246], ["Ga", 0.0, 0.0, 0.2246], ["Ga", 0.1667, 0.3333, 0.2246], ["Ga", 0.3333, 0.6667, 0.2246], ["Ga", 0.3333, 0.1667, 0.2246], ["Ga", 0.5, 0.5, 0.2246], ["Ga", 0.6667, 0.8333, 0.2246], ["Ga", 0.5, 0.0, 0.2246], ["Ga", 0.6667, 0.3333, 0.2246], ["Ga", 0.8333, 0.6667, 0.2246], ["Ga", 0.8333, 0.1667, 0.2246], ["N", 0.1667, 0.6667, 0.2384], ["N", 0.3333, 1.0, 0.2384], ["N", 0.1667, 0.1667, 0.2384], ["N", 0.3333, 0.5, 0.2384], ["N", 0.5, 0.8333, 0.2384], ["N", 0.5, 0.3333, 0.2384], ["N", 0.6667, 0.6667, 0.2384], ["N", 0.8333, 1.0, 0.2384], ["N", 0.6667, 0.1667, 0.2384], ["N", 0.8333, 0.5, 0.2384], ["N", 0.0, 0.8333, 0.2384], ["N", 1.0, 0.3333, 0.2384], ["H", 0.3333, 1.0, 0.2604], ["H", 0.1667, 0.1667, 0.2604], ["H", 0.3333, 0.5, 0.2604], ["H", 0.5, 0.8333, 0.2604], ["H", 0.6667, 0.6667, 0.2604], ["H", 0.6667, 0.1667, 0.2604], ["H", 0.8333, 0.5, 0.2604], ["H", 0.0, 0.8333, 0.2604], ["H", 1.0, 0.3333, 0.2604], ["O", 0.7649, 0.133, 0.7131], ["O", 0.8309, 0.1564, 0.6511], ["Y", 0.4848, 0.6346, 0.7992], ["Y", 0.3209, 0.2712, 0.819], ["O", 0.5387, 0.1945, 0.9084], ["Y", 0.6699, 0.7158, 0.9322], ["O", 0.5185, 0.5242, 0.9594], ["O", 0.7707, 0.5934, 0.7406], ["Ga", 0.329, 0.8104, 0.9451], ["O", 0.0869, 0.7786, 0.7885], ["O", 0.9641, 0.8866, 0.8276], ["O", 0.0492, 0.13, 0.9092], ["Y", 0.8454, 0.5252, 0.9371], ["O", 0.835, 0.6918, 0.9592], ["Ga", 0.359, 0.9418, 0.6703], ["O", 0.0979, 0.5989, 0.7494], ["Ga", 0.1215, 0.9394, 0.8063], ["O", 0.6474, 0.7584, 0.8317], ["Y", 0.1451, 0.5016, 0.9332], ["O", 0.1687, 0.1072, 0.7884], ["Y", 0.4292, 0.933, 0.8078], ["O", 0.7533, 0.532, 0.8407], ["O", 0.1357, 0.6317, 0.8481], ["O", 0.2996, 0.6552, 0.6464], ["O", 0.8836, 0.8685, 0.7606], ["O", 0.3173, 0.6552, 0.9619], ["O", 0.9512, 0.4123, 0.692], ["Y", 0.5976, 0.3847, 0.7477], ["O", 0.6351, 0.8128, 0.6464], ["O", 0.5112, 0.6799, 0.8915], ["O", 0.6855, 0.5297, 0.9077], ["O", 0.2412, 0.2651, 0.6879], ["Y", 0.7486, 0.9506, 0.682], ["O", 0.1382, 0.3231, 0.6424], ["Y", 0.6614, 0.0643, 0.7553], ["Y", 0.6714, 0.7267, 0.7364], ["Y", 0.9942, 0.9474, 0.8713], ["O", 0.5628, 0.8166, 0.7103], ["O", 0.9313, 0.4342, 0.9044], ["O", 0.3741, 0.2381, 0.7374], ["Ga", 0.1851, 0.1896, 0.6515], ["O", 0.1823, 0.835, 0.9598], ["Y", 0.6493, 0.9018, 0.8684], ["O", 0.421, 0.9775, 0.7557], ["O", 0.8428, 0.3325, 0.8439], ["O", 0.4302, 0.0995, 0.6939], ["Y", 0.1376, 0.6265, 0.6806], ["Y", 0.8134, 0.92, 0.8023], ["O", 0.0046, 0.0098, 0.9622], ["Y", 0.6249, 0.5913, 0.8656], ["Y", 0.0393, 0.081, 0.746], ["Y", 0.9164, 0.2479, 0.8767], ["O", 0.6418, 0.1133, 0.8073], ["O", 0.655, 0.3544, 0.7038], ["Ga", 0.2042, 0.2701, 0.8872], ["Ga", 0.998, 0.1581, 0.9465], ["O", 0.377, 0.4915, 0.8364], ["O", 0.676, 0.3343, 0.9589], ["Y", 0.9953, 0.7411, 0.7451], ["Y", 0.6634, 0.3356, 0.8164], ["O", 0.5286, 0.5148, 0.7041], ["Y", 0.9405, 0.3754, 0.7442], ["Y", 0.4645, 0.3161, 0.6773], ["O", 0.9899, 0.689, 0.6987], ["Y", 0.2395, 0.8461, 0.8709], ["Y", 0.1613, 0.9926, 0.9369], ["Y", 0.1143, 0.6038, 0.7989], ["O", 0.0247, 0.0217, 0.6438], ["O", 0.6159, 0.8487, 0.774], ["O", 0.4434, 0.581, 0.7546], ["Y", 0.0212, 0.2643, 0.6852], ["O", 0.7387, 0.0837, 0.8979], ["O", 0.1418, 0.9583, 0.7265], ["O", 0.2982, 0.8194, 0.7013], ["O", 0.4759, 0.2432, 0.8441], ["Y", 0.4629, 0.6407, 0.6722], ["O", 0.3873, 0.3328, 0.8946], ["Ga", 0.421, 0.1873, 0.8807], ["O", 0.16, 0.4095, 0.89], ["O", 0.0837, 0.2968, 0.7342], ["O", 0.1485, 0.329, 0.9587], ["O", 0.4745, 0.9752, 0.9591], ["O", 0.3321, 0.1678, 0.6421], ["O", 0.6647, 0.3584, 0.6475], ["O", 0.8423, 0.0775, 0.8404], ["O", 0.2694, 0.728, 0.9089], ["O", 0.5234, 0.4007, 0.7938], ["O", 0.0051, 0.5162, 0.9626], ["O", 0.0219, 0.7682, 0.8858], ["Y", 0.7704, 0.5695, 0.6854], ["O", 0.8668, 0.1154, 0.7771], ["Y", 0.3592, 0.7358, 0.7383], ["Y", 0.0164, 0.8837, 0.6795], ["O", 0.4335, 0.8451, 0.8523], ["O", 0.2721, 0.9653, 0.8291], ["O", 0.7834, 0.8244, 0.888], ["O", 0.7906, 0.7786, 0.695], ["O", 0.277, 0.5605, 0.7038], ["Y", 0.924, 0.5536, 0.8662], ["Ga", 0.8486, 0.2112, 0.811], ["Ga", 0.3368, 0.0541, 0.7301], ["O", 0.667, 0.8649, 0.9598], ["O", 0.5192, 0.015, 0.6484], ["O", 0.3371, 0.7114, 0.7928], ["O", 0.1876, 0.8522, 0.65], ["O", 0.8791, 0.6909, 0.6465], ["O", 0.72, 0.2964, 0.7641], ["Y", 0.4973, 0.3469, 0.9358], ["O", 0.152, 0.1784, 0.8532], ["O", 0.9751, 0.3834, 0.7935], ["Y", 0.3129, 0.4037, 0.7269], ["O", 0.3247, 0.166, 0.9595], ["Y", 0.6574, 0.1308, 0.9356], ["Y", 0.69, 0.2143, 0.6772], ["Y", 0.3202, 0.6083, 0.8673], ["O", 0.9641, 0.0494, 0.6997], ["O", 0.4866, 0.4873, 0.6461], ["O", 0.2498, 0.0328, 0.8921], ["O", 0.8526, 0.1781, 0.9596]]}, "structure_after_r2scan": {"lattice_angstrom": [[9.567, 5.524, 0.0], [-9.567, 5.524, 0.0], [0.0, 0.0, 46.263]], "sites_fractional": [["Ga", 0.9966, 0.499, 0.5987], ["Ga", 0.1678, 0.836, 0.6092], ["Ga", 0.999, 0.9973, 0.6044], ["Ga", 0.1658, 0.3367, 0.6042], ["Ga", 0.3295, 0.6641, 0.6078], ["Ga", 0.3375, 0.1644, 0.6022], ["Ga", 0.4992, 0.4952, 0.607], ["Ga", 0.6603, 0.8252, 0.6078], ["Ga", 0.5024, 0.9975, 0.6081], ["Ga", 0.6647, 0.3331, 0.6082], ["Ga", 0.8367, 0.6689, 0.6083], ["Ga", 0.8316, 0.1596, 0.6106], ["N", 0.1644, 0.668, 0.593], ["N", 0.3352, 0.9944, 0.5924], ["N", 0.1671, 0.1676, 0.5913], ["N", 0.3341, 0.5013, 0.5923], ["N", 0.4964, 0.8298, 0.5931], ["N", 0.5031, 0.3332, 0.5914], ["N", 0.6678, 0.6631, 0.5932], ["N", 0.8293, 0.9958, 0.5937], ["N", 0.6692, 0.1664, 0.5945], ["N", 0.8298, 0.4989, 0.5926], ["N", 0.0035, 0.8328, 0.5924], ["N", 0.9931, 0.3289, 0.5926], ["Ga", 0.1688, 0.6694, 0.5501], ["Ga", 0.3338, 0.9981, 0.5505], ["Ga", 0.1666, 0.1665, 0.5497], ["Ga", 0.3346, 0.501, 0.5505], ["Ga", 0.4999, 0.8333, 0.5511], ["Ga", 0.5013, 0.3344, 0.55], ["Ga", 0.667, 0.6665, 0.5512], ["Ga", 0.8318, 0.9993, 0.5511], ["Ga", 0.6671, 0.1666, 0.5518], ["Ga", 0.8303, 0.5, 0.55], ["Ga", 0.0008, 0.8328, 0.5507], ["Ga", 0.9982, 0.3304, 0.5498], ["N", 0.0, 0.5, 0.5365], ["N", 0.1667, 0.8333, 0.5365], ["N", 0.0, 0.0, 0.5365], ["N", 0.1667, 0.3333, 0.5365], ["N", 0.3333, 0.6667, 0.5365], ["N", 0.3333, 0.1667, 0.5365], ["N", 0.5, 0.5, 0.5365], ["N", 0.6667, 0.8333, 0.5365], ["N", 0.5, 0.0, 0.5365], ["N", 0.6667, 0.3333, 0.5365], ["N", 0.8333, 0.6667, 0.5365], ["N", 0.8333, 0.1667, 0.5365], ["Ga", 0.0, 0.5, 0.4942], ["Ga", 0.1667, 0.8333, 0.4942], ["Ga", 0.0, 0.0, 0.4942], ["Ga", 0.1667, 0.3333, 0.4942], ["Ga", 0.3333, 0.6667, 0.4942], ["Ga", 0.3333, 0.1667, 0.4942], ["Ga", 0.5, 0.5, 0.4942], ["Ga", 0.6667, 0.8333, 0.4942], ["Ga", 0.5, 0.0, 0.4942], ["Ga", 0.6667, 0.3333, 0.4942], ["Ga", 0.8333, 0.6667, 0.4942], ["Ga", 0.8333, 0.1667, 0.4942], ["N", 0.1667, 0.6667, 0.4804], ["N", 0.3333, 1.0, 0.4804], ["N", 0.1667, 0.1667, 0.4804], ["N", 0.3333, 0.5, 0.4804], ["N", 0.5, 0.8333, 0.4804], ["N", 0.5, 0.3333, 0.4804], ["N", 0.6667, 0.6667, 0.4804], ["N", 0.8333, 1.0, 0.4804], ["N", 0.6667, 0.1667, 0.4804], ["N", 0.8333, 0.5, 0.4804], ["N", 0.0, 0.8333, 0.4804], ["N", 1.0, 0.3333, 0.4804], ["Ga", 0.1667, 0.6667, 0.4381], ["Ga", 0.3333, 1.0, 0.4381], ["Ga", 0.1667, 0.1667, 0.4381], ["Ga", 0.3333, 0.5, 0.4381], ["Ga", 0.5, 0.8333, 0.4381], ["Ga", 0.5, 0.3333, 0.4381], ["Ga", 0.6667, 0.6667, 0.4381], ["Ga", 0.8333, 1.0, 0.4381], ["Ga", 0.6667, 0.1667, 0.4381], ["Ga", 0.8333, 0.5, 0.4381], ["Ga", 0.0, 0.8333, 0.4381], ["Ga", 1.0, 0.3333, 0.4381], ["N", 0.0, 0.5, 0.4242], ["N", 0.1667, 0.8333, 0.4242], ["N", 0.0, 0.0, 0.4242], ["N", 0.1667, 0.3333, 0.4242], ["N", 0.3333, 0.6667, 0.4242], ["N", 0.3333, 0.1667, 0.4242], ["N", 0.5, 0.5, 0.4242], ["N", 0.6667, 0.8333, 0.4242], ["N", 0.5, 0.0, 0.4242], ["N", 0.6667, 0.3333, 0.4242], ["N", 0.8333, 0.6667, 0.4242], ["N", 0.8333, 0.1667, 0.4242], ["Ga", 0.0, 0.5, 0.3819], ["Ga", 0.1667, 0.8333, 0.3819], ["Ga", 0.0, 0.0, 0.3819], ["Ga", 0.1667, 0.3333, 0.3819], ["Ga", 0.3333, 0.6667, 0.3819], ["Ga", 0.3333, 0.1667, 0.3819], ["Ga", 0.5, 0.5, 0.3819], ["Ga", 0.6667, 0.8333, 0.3819], ["Ga", 0.5, 0.0, 0.3819], ["Ga", 0.6667, 0.3333, 0.3819], ["Ga", 0.8333, 0.6667, 0.3819], ["Ga", 0.8333, 0.1667, 0.3819], ["N", 0.1667, 0.6667, 0.3681], ["N", 0.3333, 1.0, 0.3681], ["N", 0.1667, 0.1667, 0.3681], ["N", 0.3333, 0.5, 0.3681], ["N", 0.5, 0.8333, 0.3681], ["N", 0.5, 0.3333, 0.3681], ["N", 0.6667, 0.6667, 0.3681], ["N", 0.8333, 1.0, 0.3681], ["N", 0.6667, 0.1667, 0.3681], ["N", 0.8333, 0.5, 0.3681], ["N", 0.0, 0.8333, 0.3681], ["N", 1.0, 0.3333, 0.3681], ["H", 0.3333, 1.0, 0.346], ["H", 0.1667, 0.1667, 0.346], ["H", 0.3333, 0.5, 0.346], ["H", 0.5, 0.8333, 0.346], ["H", 0.6667, 0.6667, 0.346], ["H", 0.6667, 0.1667, 0.346], ["H", 0.8333, 0.5, 0.346], ["H", 0.0, 0.8333, 0.346], ["H", 1.0, 0.3333, 0.346], ["Ga", 0.0016, 0.5033, 0.0012], ["Ga", 0.1676, 0.8314, 0.0008], ["Ga", 0.9994, 0.9993, 0.0026], ["Ga", 0.1673, 0.3344, 0.9997], ["Ga", 0.3335, 0.6638, 0.0017], ["Ga", 0.3336, 0.1686, 0.0], ["Ga", 0.5038, 0.507, 0.9987], ["Ga", 0.6669, 0.839, 0.9983], ["Ga", 0.4951, 0.9946, 0.9998], ["Ga", 0.6702, 0.336, 0.9991], ["Ga", 0.8324, 0.6727, 0.9989], ["Ga", 0.8373, 0.1686, 0.0003], ["N", 0.1682, 0.6679, 0.0151], ["N", 0.3334, 0.0016, 0.0139], ["N", 0.1681, 0.1692, 0.0142], ["N", 0.3339, 0.4974, 0.0138], ["N", 0.4988, 0.8329, 0.0143], ["N", 0.5027, 0.3362, 0.0126], ["N", 0.6677, 0.6724, 0.0137], ["N", 0.8341, 0.0023, 0.0145], ["N", 0.6657, 0.165, 0.012], ["N", 0.8329, 0.5036, 0.0134], ["N", 0.0022, 0.8333, 0.014], ["N", 0.0015, 0.3357, 0.0142], ["Ga", 0.1669, 0.667, 0.0567], ["Ga", 0.3335, 0.0003, 0.056], ["Ga", 0.1673, 0.1677, 0.0562], ["Ga", 0.3336, 0.4992, 0.056], ["Ga", 0.5005, 0.8334, 0.0561], ["Ga", 0.5006, 0.3343, 0.0553], ["Ga", 0.6668, 0.6677, 0.0555], ["Ga", 0.8326, 0.9997, 0.0563], ["Ga", 0.6664, 0.1664, 0.0554], ["Ga", 0.833, 0.5009, 0.0557], ["Ga", 0.9999, 0.8325, 0.0562], ["Ga", 0.0005, 0.3336, 0.0562], ["N", 0.0, 0.5, 0.07], ["N", 0.1667, 0.8333, 0.07], ["N", 0.0, 0.0, 0.07], ["N", 0.1667, 0.3333, 0.07], ["N", 0.3333, 0.6667, 0.07], ["N", 0.3333, 0.1667, 0.07], ["N", 0.5, 0.5, 0.07], ["N", 0.6667, 0.8333, 0.07], ["N", 0.5, 0.0, 0.07], ["N", 0.6667, 0.3333, 0.07], ["N", 0.8333, 0.6667, 0.07], ["N", 0.8333, 0.1667, 0.07], ["Ga", 0.0, 0.5, 0.1123], ["Ga", 0.1667, 0.8333, 0.1123], ["Ga", 0.0, 0.0, 0.1123], ["Ga", 0.1667, 0.3333, 0.1123], ["Ga", 0.3333, 0.6667, 0.1123], ["Ga", 0.3333, 0.1667, 0.1123], ["Ga", 0.5, 0.5, 0.1123], ["Ga", 0.6667, 0.8333, 0.1123], ["Ga", 0.5, 0.0, 0.1123], ["Ga", 0.6667, 0.3333, 0.1123], ["Ga", 0.8333, 0.6667, 0.1123], ["Ga", 0.8333, 0.1667, 0.1123], ["N", 0.1667, 0.6667, 0.1261], ["N", 0.3333, 1.0, 0.1261], ["N", 0.1667, 0.1667, 0.1261], ["N", 0.3333, 0.5, 0.1261], ["N", 0.5, 0.8333, 0.1261], ["N", 0.5, 0.3333, 0.1261], ["N", 0.6667, 0.6667, 0.1261], ["N", 0.8333, 1.0, 0.1261], ["N", 0.6667, 0.1667, 0.1261], ["N", 0.8333, 0.5, 0.1261], ["N", 0.0, 0.8333, 0.1261], ["N", 1.0, 0.3333, 0.1261], ["Ga", 0.1667, 0.6667, 0.1684], ["Ga", 0.3333, 1.0, 0.1684], ["Ga", 0.1667, 0.1667, 0.1684], ["Ga", 0.3333, 0.5, 0.1684], ["Ga", 0.5, 0.8333, 0.1684], ["Ga", 0.5, 0.3333, 0.1684], ["Ga", 0.6667, 0.6667, 0.1684], ["Ga", 0.8333, 1.0, 0.1684], ["Ga", 0.6667, 0.1667, 0.1684], ["Ga", 0.8333, 0.5, 0.1684], ["Ga", 0.0, 0.8333, 0.1684], ["Ga", 1.0, 0.3333, 0.1684], ["N", 0.0, 0.5, 0.1823], ["N", 0.1667, 0.8333, 0.1823], ["N", 0.0, 0.0, 0.1823], ["N", 0.1667, 0.3333, 0.1823], ["N", 0.3333, 0.6667, 0.1823], ["N", 0.3333, 0.1667, 0.1823], ["N", 0.5, 0.5, 0.1823], ["N", 0.6667, 0.8333, 0.1823], ["N", 0.5, 0.0, 0.1823], ["N", 0.6667, 0.3333, 0.1823], ["N", 0.8333, 0.6667, 0.1823], ["N", 0.8333, 0.1667, 0.1823], ["Ga", 0.0, 0.5, 0.2246], ["Ga", 0.1667, 0.8333, 0.2246], ["Ga", 0.0, 0.0, 0.2246], ["Ga", 0.1667, 0.3333, 0.2246], ["Ga", 0.3333, 0.6667, 0.2246], ["Ga", 0.3333, 0.1667, 0.2246], ["Ga", 0.5, 0.5, 0.2246], ["Ga", 0.6667, 0.8333, 0.2246], ["Ga", 0.5, 0.0, 0.2246], ["Ga", 0.6667, 0.3333, 0.2246], ["Ga", 0.8333, 0.6667, 0.2246], ["Ga", 0.8333, 0.1667, 0.2246], ["N", 0.1667, 0.6667, 0.2384], ["N", 0.3333, 1.0, 0.2384], ["N", 0.1667, 0.1667, 0.2384], ["N", 0.3333, 0.5, 0.2384], ["N", 0.5, 0.8333, 0.2384], ["N", 0.5, 0.3333, 0.2384], ["N", 0.6667, 0.6667, 0.2384], ["N", 0.8333, 1.0, 0.2384], ["N", 0.6667, 0.1667, 0.2384], ["N", 0.8333, 0.5, 0.2384], ["N", 0.0, 0.8333, 0.2384], ["N", 1.0, 0.3333, 0.2384], ["H", 0.3333, 1.0, 0.2604], ["H", 0.1667, 0.1667, 0.2604], ["H", 0.3333, 0.5, 0.2604], ["H", 0.5, 0.8333, 0.2604], ["H", 0.6667, 0.6667, 0.2604], ["H", 0.6667, 0.1667, 0.2604], ["H", 0.8333, 0.5, 0.2604], ["H", 0.0, 0.8333, 0.2604], ["H", 1.0, 0.3333, 0.2604], ["O", 0.7579, 0.1124, 0.713], ["O", 0.8276, 0.1433, 0.6511], ["Y", 0.4822, 0.6163, 0.7994], ["Y", 0.3119, 0.2513, 0.8187], ["O", 0.5314, 0.1824, 0.9084], ["Y", 0.6669, 0.71, 0.9317], ["O", 0.5164, 0.5184, 0.9593], ["O", 0.7651, 0.5737, 0.7412], ["Ga", 0.3293, 0.8069, 0.9453], ["O", 0.0753, 0.7551, 0.789], ["O", 0.9574, 0.8687, 0.8288], ["O", 0.0487, 0.1247, 0.9095], ["Y", 0.8531, 0.531, 0.9353], ["O", 0.8316, 0.6861, 0.9592], ["Ga", 0.3547, 0.9254, 0.6705], ["O", 0.0958, 0.5815, 0.7496], ["Ga", 0.1121, 0.9167, 0.8068], ["O", 0.6422, 0.7441, 0.8322], ["Y", 0.1456, 0.4963, 0.9331], ["O", 0.1588, 0.0842, 0.7888], ["Y", 0.4229, 0.9143, 0.8084], ["O", 0.7396, 0.5094, 0.8412], ["O", 0.1298, 0.6159, 0.8482], ["O", 0.2961, 0.6431, 0.6466], ["O", 0.8787, 0.8488, 0.7607], ["O", 0.3161, 0.6516, 0.9622], ["O", 0.9485, 0.3941, 0.6932], ["Y", 0.5944, 0.364, 0.748], ["O", 0.6296, 0.7994, 0.6464], ["O", 0.5078, 0.6689, 0.8916], ["O", 0.6806, 0.5207, 0.9078], ["O", 0.2375, 0.2462, 0.6883], ["Y", 0.7445, 0.9332, 0.6825], ["O", 0.1368, 0.3113, 0.6431], ["Y", 0.6563, 0.0444, 0.7556], ["Y", 0.6665, 0.707, 0.7365], ["Y", 0.9905, 0.9344, 0.8721], ["O", 0.5582, 0.7969, 0.7103], ["O", 0.925, 0.4189, 0.9038], ["O", 0.3682, 0.2177, 0.7384], ["Ga", 0.1825, 0.1764, 0.6517], ["O", 0.1846, 0.8352, 0.9601], ["Y", 0.6465, 0.8908, 0.8684], ["O", 0.4149, 0.9572, 0.756], ["O", 0.8381, 0.3174, 0.8431], ["O", 0.4245, 0.0826, 0.6941], ["Y", 0.1338, 0.6075, 0.6814], ["Y", 0.8097, 0.9033, 0.8023], ["O", 0.0078, 0.0076, 0.9627], ["Y", 0.6113, 0.571, 0.8655], ["Y", 0.036, 0.0605, 0.746], ["Y", 0.9159, 0.2359, 0.8762], ["O", 0.6358, 0.0935, 0.8077], ["O", 0.6504, 0.3372, 0.7038], ["Ga", 0.2027, 0.2626, 0.8871], ["Ga", 0.998, 0.1535, 0.9466], ["O", 0.3807, 0.4775, 0.8378], ["O", 0.6811, 0.336, 0.9582], ["Y", 0.99, 0.7211, 0.7452], ["Y", 0.6532, 0.3142, 0.8169], ["O", 0.5233, 0.4964, 0.7043], ["Y", 0.938, 0.3558, 0.7447], ["Y", 0.4616, 0.3012, 0.6771], ["O", 0.9856, 0.6704, 0.6984], ["Y", 0.2297, 0.828, 0.8714], ["Y", 0.1665, 0.9949, 0.9374], ["Y", 0.1103, 0.585, 0.7991], ["O", 0.022, 0.0094, 0.644], ["O", 0.6116, 0.8291, 0.7741], ["O", 0.4379, 0.5639, 0.7547], ["Y", 0.0167, 0.2457, 0.6856], ["O", 0.7365, 0.0759, 0.8975], ["O", 0.1376, 0.9382, 0.7264], ["O", 0.296, 0.8012, 0.7011], ["O", 0.4638, 0.2188, 0.8437], ["Y", 0.4585, 0.6253, 0.6726], ["O", 0.3851, 0.3208, 0.8943], ["Ga", 0.4125, 0.1716, 0.8808], ["O", 0.1598, 0.4025, 0.89], ["O", 0.0799, 0.2764, 0.7344], ["O", 0.1476, 0.3255, 0.9589], ["O", 0.477, 0.9731, 0.9588], ["O", 0.3308, 0.1586, 0.6416], ["O", 0.664, 0.3461, 0.6478], ["O", 0.8399, 0.0627, 0.8404], ["O", 0.2678, 0.7207, 0.9094], ["O", 0.514, 0.3787, 0.7937], ["O", 0.0055, 0.5145, 0.9619], ["O", 0.0106, 0.7455, 0.8868], ["Y", 0.7671, 0.5523, 0.685], ["O", 0.8601, 0.0965, 0.7769], ["Y", 0.3558, 0.7172, 0.7386], ["Y", 0.0123, 0.8663, 0.6793], ["O", 0.4281, 0.8324, 0.8532], ["O", 0.2625, 0.9426, 0.8293], ["O", 0.782, 0.8193, 0.889], ["O", 0.7856, 0.7598, 0.6949], ["O", 0.2725, 0.5412, 0.704], ["Y", 0.9154, 0.5358, 0.8653], ["Ga", 0.8445, 0.1939, 0.8109], ["Ga", 0.3322, 0.0353, 0.7305], ["O", 0.6663, 0.8584, 0.9597], ["O", 0.5146, 0.0035, 0.6483], ["O", 0.3334, 0.6919, 0.7941], ["O", 0.1847, 0.8426, 0.6499], ["O", 0.8767, 0.6787, 0.6463], ["O", 0.7169, 0.277, 0.7644], ["Y", 0.5024, 0.3449, 0.9353], ["O", 0.1459, 0.1681, 0.8534], ["O", 0.9777, 0.3639, 0.7935], ["Y", 0.3094, 0.3855, 0.7274], ["O", 0.3287, 0.1666, 0.9598], ["Y", 0.6606, 0.1305, 0.9349], ["Y", 0.6845, 0.1964, 0.6775], ["Y", 0.3188, 0.5983, 0.8666], ["O", 0.9598, 0.0305, 0.6999], ["O", 0.4847, 0.475, 0.6461], ["O", 0.2397, 0.0176, 0.8917], ["O", 0.8528, 0.1736, 0.9597]]}, "definitions": "The barrier for holes is the channel's valence edge less the insulator's, and that for electrons is the insulator's conduction edge less the channel's. By our own rule, the glass's valence edge passes over one filled level for every 20 anions, which in oxides usually puts it 0.2 to 0.7 eV under the highest, and with nitrogen can put it further. Its conduction edge passes over up to as many empty levels that are spread over fewer than ten atoms.", "run_times": ["r²SCAN and HSE06 on the channel's crystal (4 atoms): 11 s on 16 vCPUs (Intel Xeon).", "melt, quench and vibrations of the glass with PET-MAD, 6 runs (100 atoms): 1,269 to 1,953 s each on 4 vCPUs (AMD EPYC).", "r²SCAN relaxation of the glass in the DFT code, 6 runs (100 atoms): 99 to 642 s each on 16 vCPUs (AMD EPYC, Intel Xeon).", "levels of the glass in the DFT code, once with HSE06 and twice with dielectric-dependent PBE0, 6 runs (100 atoms): 203 to 307 s each on 16 vCPUs (AMD EPYC).", "melt and quench of the insulator on the channel with PET-MAD, 10 runs (287 atoms): 715 to 1,841 s each on 16 vCPUs (AMD EPYC, Intel Xeon).", "r²SCAN relaxation of the stack in the DFT code, 10 runs (377 atoms): 333 to 1,041 s each on 16 vCPUs (AMD EPYC, Intel Xeon)."]}